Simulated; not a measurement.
{"formula": "HfVMn", "space_group": "Imma", "property": "magnetic moments under pressure", "method": {"name": "r²SCAN, from cells of slightly less and more volume with the shape and atoms relaxed, at 0 K", "program": "dft", "known_error": "In our tests of r²SCAN on three strongly magnetic metals, the net moment's fall with pressure was within 12% of the measured one in two of them, but three times too small in YFe₂, and in 29 crystals whose d ln m/d ln V was 1 or more, another meta-GGA found no magnetic order in half, and typically differed by a factor of two in the rest."}, "notes": ["r²SCAN can give V, Cr or Mn moments that are too large, or that the real metal lacks, and may then make it far too soft. In one test, on ten metals in which a third or more of the atoms were of those elements and had at least 1 μB, three bulk moduli were 24 to 43% below the measured ones, and the rest within 18%.", "The values leave out spin–orbit coupling.", "The remaining notes are on the crystal's structure and ground state.", "r²SCAN can give a metal moments that are too large, or that the real one lacks, and can choose the wrong order."], "values": {"log_moment_slope_with_log_volume": 2.04, "hydrostatic_bulk_modulus_GPa": 113}, "structure": {"cell": {"a": 5.28, "b": 5.101, "c": 7.126}, "sites": [["Hf", "4e", 0, 0.25, 0.6237], ["V", "4a", 0, 0, 0], ["Mn", "4c", 0.25, 0.25, 0.25]], "relaxed_in": "r²SCAN", "starting_structure": "a calculated one from the Open Quantum Materials Database"}, "ground_state": {"method": "r²SCAN", "program": "dft", "energy_above_hull_meV_per_atom": 0, "magnetic_order": "ferrimagnetic"}, "notes_on_the_results": {"notes": ["With 2% less and more volume (steps of 0.02 in ln V), and the shape and atoms relaxed, in the same magnetic order, the pressure changes by +2.35 and −2.18 GPa, which is a bulk modulus of 113 GPa. Each 1% of volume changes a by 0.33%, b by 0.28% and c by 0.38%.", "The integral of the spin density's size, which is 1.74 μB per atom, changes by −4.21% when squeezed and by +3.95% when stretched, so d ln m/d ln V is 2.04. The net moment changes by −0.003 and +0.004 μB per formula unit."]}, "run_times": {"this_property": ["r²SCAN relaxation in a fixed cell, 8 runs (6 atoms, 10×10×10 k-mesh, spin-polarised): from 16 s (1 step) to 28 s (3 steps) on 16 vCPUs (AMD EPYC), summing to 2.9 min."]}}